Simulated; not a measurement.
{"formula": "Nb6Rh5Ir", "space_group": "Immm", "property": "plasma frequency and Fermi velocity", "method": {"name": "r²SCAN", "program": "The DFT code and BoltzTraP2 26.3.1", "known_error": "In our tests on 28 metals, its plasma frequencies missed the measured ones by 13% in the median and were mostly too high, most of all in the magnets Fe and FeSn, at 1.7 and 2.6 times the measured."}, "caution": "Some of these results are doubtful; see the notes after them.", "structure": {"cell": {"a": 4.035, "b": 7.699, "c": 12.096}, "sites": [["Nb", "4g", 0, 0.2503, 0], ["Nb", "8l", 0, 0.2499, 0.3335], ["Rh", "2b", 0, 0.5, 0.5], ["Rh", "4i", 0, 0, 0.1668], ["Rh", "4j", 0.5, 0, 0.3327], ["Ir", "2c", 0.5, 0.5, 0]], "relaxed_in": "r²SCAN", "starting_structure": "a calculated one from the Alexandria database"}, "values": {"plasma_frequency_eV": null, "rms_fermi_velocity_1e5_m_per_s": null, "resistivity_times_mean_free_path_1e-16_ohm_m2": null}, "ground_state": {"method": "r²SCAN", "program": "dft", "energy_above_hull_meV_per_atom": 29, "magnetic_order": "none"}, "notes_on_the_results": {"notes": ["The sums over the Fermi surface are at 300 K, without spin–orbit coupling. The plasma frequency is Drude's, unscreened. All electrons are taken to have one mean free path λ, which isn't calculated. Correlations that make electrons heavier are left out. The figures below failed a check, so they are only a guide, and aren't given as values.", "The plasma frequency is 7.29 eV along a, 7.13 along c and 6.03 along b, with a root mean square of 6.84. The root-mean-square velocity is 6.04 × 10⁵ m/s. On their own k-mesh, these sums have 0.77 states per eV and atom at the Fermi level.", "The resistivity times λ is 6.06 × 10⁻¹⁶ Ω m² along a, 6.49 along c and 8.11 along b, with a harmonic mean of 6.78.", "These figures fail our check of the slopes at some points, where the interpolated ones are about 6% too shallow."]}, "run_times": {"this_property": ["r²SCAN single point with band energies, 26 runs (12 atoms, 288 k-points): from 9 s (bands at 76 k-points) to 54 s (bands at 820 k-points) on 16 vCPUs (AMD EPYC), summing to 16 min.", "BoltzTraP2, band interpolation and Boltzmann transport, 4 runs (12 atoms, 13 bands): from 9 s (76 irreducible k-points) to 17 s (1,272 irreducible k-points) on 4 vCPUs (Intel Xeon), summing to 46 s.", "BoltzTraP2, band interpolation and Boltzmann transport, 2 runs (12 atoms, 13 bands): 44 s (3,312 irreducible k-points) and 5.4 min (9,837 irreducible k-points) on 32 vCPUs.", "Together these used 7.5 vCPU-hours."]}}